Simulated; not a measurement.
{"formula": "Bi2CuScSe5", "space_group": "Cmc2_1", "property": "effective masses", "method": {"name": "r²SCAN+rVV10 without spin–orbit coupling or phonons, as the bare bands' conductivity masses, averaged over each edge's carriers at 300 K", "program": "The DFT code and BoltzTraP2 26.3.1", "known_error": "Without spin–orbit coupling, masses in compounds of Tl, Pb, Bi, Po or At can be far off, and in our tests on two lead chalcogenides were about four times the measured ones or more."}, "notes": ["A carrier's mass is the harmonic mean over directions.", "The distance to the next band is the least at one k-point, among the states within 0.1 eV of the edge.", "Spin–orbit coupling on its heavy atoms can change the masses markedly.", "The remaining notes are on the crystal's structure and ground state.", "The ground state's band edges weren't searched for again with spin–orbit coupling, so its gap with that may be too wide. The ground state's two gaps alone don't show whether spin–orbit coupling has inverted the bands.", "r²SCAN+rVV10 puts Cu's and Ag's filled d levels too high, so such a compound's gap is typically 0.6 to 1.1 eV too narrow, and can close.", "With spin–orbit coupling a gap in r²SCAN+rVV10 is usually too narrow, unless the bands are inverted, so it needn't be nearer the real one than the gap without."], "structure": {"cell": {"a": 3.994, "b": 18.183, "c": 12.387}, "sites": [["Bi", "4a", 0, 0.0962, 0], ["Bi", "4a", 0, 0.1402, 0.4013], ["Cu", "4a", 0, 0.4231, 0.1891], ["Sc", "4a", 0, 0.1968, 0.7358], ["Se", "4a", 0, 0.0503, 0.7875], ["Se", "4a", 0, 0.2909, 0.3893], ["Se", "4a", 0, 0.3062, 0.0926], ["Se", "4a", 0, 0.3501, 0.7444], ["Se", "4a", 0, 0.4922, 0.0246]], "relaxed_in": "r²SCAN+rVV10", "starting_structure": "a calculated one from the Alexandria database"}, "values": {"electron_mass_mₑ": 0.27, "electron_masses_by_direction_mₑ": {"along a": 0.19, "along b": 0.28, "along c": 0.41}, "electron_density_of_states_mass_mₑ": 0.27, "effective_density_of_conduction_states_at_300_K_per_cm3": 3.4e+18, "conduction_bottom_at": "Γ", "distance_to_the_next_conduction_band_eV": 0.43, "hole_mass_mₑ": 0.96, "hole_masses_by_direction_mₑ": {"along a": 0.39, "along c": 1.9, "along b": 18}, "hole_density_of_states_mass_mₑ": 1.6, "effective_density_of_valence_states_at_300_K_per_cm3": 4.9e+19, "valence_top_at": "Γ", "distance_to_the_next_valence_band_eV": 0.06}, "ground_state": {"method": "r²SCAN+rVV10", "program": "dft", "energy_above_hull_meV_per_atom": 28, "magnetic_order": "none"}, "run_times": {"this_property": ["r²SCAN+rVV10 single point with band energies, 6 runs (18 atoms, 80 k-points): from 25 s (bands at 34 k-points) to 2.6 min (bands at 320 k-points) on 16 vCPUs (AMD EPYC), summing to 7.8 min.", "BoltzTraP2, band interpolation and Boltzmann transport (18 atoms, 7 bands, 443 irreducible k-points): 10 s on 4 vCPUs (AMD EPYC).", "Together these used 2.1 vCPU-hours."]}}